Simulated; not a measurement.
{"formula": "GeSiS4", "space_group": "I-4", "property": "infrared spectrum", "method": {"name": "r²SCAN, from the harmonic vibrations at Γ and the Born charges", "program": "dft", "known_error": "In our tests of r²SCAN on 200 measured infrared and Raman lines of 41 crystals, half of the frequencies were within 1.6% and nine in ten within 7%, soft ones worst, but no intensity was compared with a measurement."}, "notes": ["By symmetry, the optical modes are 3A, seen in Raman spectra alone; and 4B + 4E, seen in both Raman and infrared spectra.", "The lines are at their harmonic, transverse frequencies. Stability away from Γ wasn't calculated. Intensities are areas, averaged over directions and for a mole of the formula as it's written. A relative one has the largest as 100, and is null where symmetry forbids the line. Brackets give the direction of the field that is absorbed. Only the main shares of the kinetic energy are given. A line with no motion named may still stretch bonds.", "The remaining notes are on the crystal's structure and ground state.", "The gap in r²SCAN is typically 20 to 30% too narrow, by our tests."], "structure": {"cell": {"a": 5.62, "c": 8.846}, "sites": [["Ge", "2a", 0, 0, 0], ["Si", "2c", 0, 0.5, 0.25], ["S", "8g", 0.2229, 0.2592, 0.1288]], "relaxed_in": "r²SCAN", "starting_structure": "a calculated one from the Alexandria database"}, "values": {"infrared_active_lines": 8, "strongest_line_cm-1": 527, "its_intensity_km_per_mol": 933, "total_intensity_km_per_mol": 2457, "highest_polar_longitudinal_frequency_cm-1": 562, "lines": [{"frequency_cm-1": 112, "symmetry": "E (⊥ c)", "relative_intensity": 3, "raman_active": true, "kinetic_energy": "S 93%"}, {"frequency_cm-1": 167, "symmetry": "A", "relative_intensity": null, "raman_active": true, "kinetic_energy": "S 100%"}, {"frequency_cm-1": 170, "symmetry": "B (∥ c)", "relative_intensity": 17, "raman_active": true, "kinetic_energy": "S 63%, Ge 36%"}, {"frequency_cm-1": 199, "symmetry": "E (⊥ c)", "relative_intensity": 8, "raman_active": true, "kinetic_energy": "S 44%, Ge 33%, Si 23%"}, {"frequency_cm-1": 257, "symmetry": "B (∥ c)", "relative_intensity": 0, "raman_active": true, "kinetic_energy": "S 54%, Si 32%"}, {"frequency_cm-1": 304, "symmetry": "A", "relative_intensity": null, "raman_active": true, "kinetic_energy": "S 100%"}, {"frequency_cm-1": 375, "symmetry": "B (∥ c)", "relative_intensity": 22, "raman_active": true, "kinetic_energy": "S 81%, Ge 19%", "motion": "stretches Ge–S"}, {"frequency_cm-1": 389, "symmetry": "E (⊥ c)", "relative_intensity": 66, "raman_active": true, "kinetic_energy": "S 71%, Ge 28%", "motion": "stretches Ge–S"}, {"frequency_cm-1": 398, "symmetry": "A", "relative_intensity": null, "raman_active": true, "kinetic_energy": "S 100%"}, {"frequency_cm-1": 472, "symmetry": "B (∥ c)", "relative_intensity": 47, "raman_active": true, "kinetic_energy": "Si 54%, S 45%", "motion": "stretches Si–S"}, {"frequency_cm-1": 527, "symmetry": "E (⊥ c)", "relative_intensity": 100, "raman_active": true, "kinetic_energy": "Si 62%, S 36%", "motion": "stretches Si–S"}]}, "ground_state": {"method": "r²SCAN", "program": "dft", "energy_above_hull_meV_per_atom": 9, "magnetic_order": "none"}, "notes_on_the_results": {"notes": ["The Born charges, as means over directions and each element's atoms, are 3.05 for Ge, 2.97 for Si and −1.50 for S."]}, "run_times": {"this_property": ["r²SCAN DFPT Γ-point phonons, permittivity and Born charges with their ground state (6 atoms, 4×4×4 k-mesh, 4×4×4 k-mesh for the field's response in a reduced basis): 2.7 min on 4 vCPUs (AMD EPYC)."]}}